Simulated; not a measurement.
{"formula": "Y2BiRuO8", "space_group": "Cmmm", "property": "band gap and magnetic moments under pressure", "method": {"name": "r²SCAN, from cells of slightly less and more volume with the shape and atoms relaxed, at 0 K", "program": "dft", "known_error": "In our tests of r²SCAN on nine mostly stiff crystals without moments, the gap's dE/d ln V was on average 1.0 eV from the measured one and its dE/dP 7 meV per GPa, though a soft crystal's error per GPa can be many times that, and those tests say nothing of a magnet's slopes."}, "notes": ["The slopes leave out spin–orbit coupling, which can change them.", "The remaining notes are on the crystal's structure and ground state.", "The magnetic orders were compared without spin–orbit coupling, which is strong on Ru, and can change which is lowest.", "r²SCAN can choose the wrong magnetic order, or give one to a crystal that really has none."], "caution": "Some of these results are doubtful; see the notes after them.", "structure": {"cell": {"a": 6.935, "b": 7.102, "c": 6.648}, "sites": [["Y", "4k", 0, 0, 0.2534], ["Bi", "2b", 0.5, 0, 0], ["Ru", "2c", 0.5, 0, 0.5], ["O", "4g", 0.1983, 0, 0], ["O", "4h", 0.2318, 0, 0.5], ["O", "8n", 0, 0.3193, 0.2714]], "relaxed_in": "r²SCAN", "starting_structure": "a calculated one from the Alexandria database"}, "values": {"gap_slope_with_pressure_meV_per_GPa": -0.7, "gap_slope_with_log_volume_eV": 0.11, "least_direct_gap_slope_with_log_volume_eV": 0.15, "log_moment_slope_with_log_volume": 0.79, "hydrostatic_bulk_modulus_GPa": 154}, "ground_state": {"method": "r²SCAN", "program": "dft", "energy_above_hull_meV_per_atom": 96, "band_gap_eV": 0.27, "band_gap_with_spin_orbit_eV": 0.28, "magnetic_order": "antiferromagnetic"}, "notes_on_the_results": {"notes": ["With 1% less and more volume (steps of 0.01 in ln V), and the shape and atoms relaxed, in the same magnetic order, the pressure changes by +1.58 and −1.50 GPa, which is a bulk modulus of 154 GPa. Each 1% of volume changes a by 0.33%, b by 0.45% and c by 0.22%.", "The r²SCAN gap changes by −1 meV when squeezed and by +1 meV when stretched, so dE/d ln V is 0.11 eV and dE/dP is −0.7 meV per GPa.", "The least direct gap changes by −2 meV when squeezed and by +1 meV when stretched, so its dE/d ln V is 0.15 eV and its dE/dP is −1.0 meV per GPa.", "The integral of the spin density's size, which is 0.10 μB per atom, changes by −0.76% when squeezed and by +0.82% when stretched, so d ln m/d ln V is 0.79.", "Its elastic constants didn't settle whether the structure is mechanically stable, and these results are for it with its symmetry kept.", "A slope of under 1 eV in the volume is within the method's error, so even its sign is unsure.", "The remaining notes are on the crystal's structure and ground state.", "Without a U, the gap in r²SCAN of a compound with moments on an open d shell can be several times too narrow."]}, "run_times": {"this_property": ["r²SCAN relaxation in a fixed cell, 6 runs (24 atoms, 128 k-points, spin-polarised): from 16 s (1 step) to 36 s (5 steps) on 16 vCPUs (AMD EPYC), summing to 2.7 min.", "r²SCAN single point with band energies, 3 runs (24 atoms, 128 k-points, spin-polarised): from 25 s to 38 s (both of those: bands at 81 k-points) on 16 vCPUs (AMD EPYC), summing to 94 s.", "Together these used 68 vCPU-minutes."]}}